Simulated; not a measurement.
{"formula": "CaFeV(P2O7)2", "space_group": "P1", "property": "band gap and magnetic moments under pressure", "method": {"name": "r²SCAN+U (U = 2.5 eV on Fe and 1 eV on V), from cells of slightly less and more volume with the shape and atoms relaxed, at 0 K", "program": "dft", "known_error": "In our tests of r²SCAN on nine mostly stiff crystals without moments, the gap's dE/d ln V was on average 1.0 eV from the measured one and its dE/dP 7 meV per GPa, though a soft crystal's error per GPa can be many times that, and those tests say nothing of a magnet's slopes."}, "notes": ["The remaining notes are on the crystal's structure and ground state.", "In our tests on oxides, the gap in r²SCAN with a U missed measured ones by 0.5 eV on average, and was about as often too wide as too narrow.", "r²SCAN+U can choose the wrong magnetic order, or give one to a crystal that really has none."], "caution": "The crystal's structure or ground state is in some doubt; see the notes after the results.", "values": {"gap_slope_with_pressure_meV_per_GPa": null, "gap_slope_with_log_volume_eV": null, "least_direct_gap_slope_with_log_volume_eV": null, "log_moment_slope_with_log_volume": null, "hydrostatic_bulk_modulus_GPa": null}, "structure": {"cell": {"a": 4.924, "b": 7.002, "c": 8.251, "alpha": 89.84, "beta": 89.7, "gamma": 73.68}, "sites": [["Ca", "1a", -0.0051, -0.0014, 0.0004], ["Fe", "1a", 0.5156, 0.1102, 0.6056], ["V", "1a", 0.094, 0.5499, 0.1203], ["P", "1a", 0.0704, 0.9443, 0.3836], ["P", "1a", 0.5534, 0.7282, 0.8765], ["P", "1a", 0.6793, 0.3434, 0.3068], ["P", "1a", 0.9249, 0.3447, 0.789], ["O", "1a", 0.0269, 0.336, 0.9653], ["O", "1a", 0.1428, 0.7835, 0.2549], ["O", "1a", 0.1566, 0.3104, 0.6658], ["O", "1a", 0.3041, 0.6691, 0.9472], ["O", "1a", 0.3299, 0.0016, 0.4351], ["O", "1a", 0.4461, 0.3614, 0.1821], ["O", "1a", 0.4381, 0.9235, 0.7871], ["O", "1a", 0.5876, 0.3324, 0.4792], ["O", "1a", 0.7213, 0.5634, 0.7537], ["O", "1a", 0.751, 0.1939, 0.7853], ["O", "1a", 0.7618, 0.7522, 0.0077], ["O", "1a", 0.8477, 0.4923, 0.2819], ["O", "1a", 0.8775, 0.9244, 0.5207], ["O", "1a", 0.892, 0.1269, 0.2634]], "relaxed_in": "r²SCAN+U (U = 2.5 eV on Fe and 1 eV on V)", "starting_structure": "a calculated one from the Alexandria database"}, "ground_state": {"method": "r²SCAN+U", "program": "dft", "energy_above_hull_meV_per_atom": 34, "band_gap_eV": 1.55, "magnetic_order": "ferrimagnetic", "kind_of_order_is_decided_in_this_method": false}, "notes_on_the_results": {"notes": ["Under pressure the structure rearranges, with atoms moving by up to 0.15 Å, so the numbers that follow may be far off, and don't count as results. With 2% less and more volume (steps of 0.02 in ln V), and the shape and atoms relaxed, in the same magnetic order, the pressure changes by +0.77 and −1.26 GPa, which is a bulk modulus of 50.9 GPa. Each 1% of volume changes a by 0.35%, b by −0.01% and c by 0.44%, and the angles too. The r²SCAN+U gap changes by +4 meV when squeezed and by −13 meV when stretched. Those make no single slope, as the bottom of the conduction bands moves to another k-point when stretched. The squeezed side alone gives a dE/d ln V of −0.21 eV and the stretched side −0.66, and neither counts as a result. The least direct gap changes by +8 meV when squeezed and by −10 meV when stretched, so its dE/d ln V is −0.44 eV and its dE/dP is 8.7 meV per GPa. The integral of the spin density's size, which is 0.34 μB per atom, changes by −0.01% when squeezed and by +0.02% when stretched, so d ln m/d ln V is 0.01. The net moment doesn't change.", "The remaining notes are on the crystal's structure and ground state.", "Another structure of this formula, one from the Materials Project in space group P1 too but with its atoms arranged differently, lies 15 meV per atom below the crystal.", "The magnetic order is undecided, since the lowest states are too close to rank with confidence."]}, "run_times": {"this_property": ["r²SCAN+U relaxation in a fixed cell, 11 runs (21 atoms, 160 k-points, spin-polarised): from 2.0 min (4 steps) to 4.4 min (6 steps) on 16 vCPUs, summing to 36 min.", "r²SCAN+U single point with band energies, 3 runs (21 atoms, 160 k-points, spin-polarised): from 55 s (bands at 71 k-points) to 69 s (bands at 72 k-points) on 16 vCPUs (AMD EPYC), summing to 3.1 min.", "Together these used 10 vCPU-hours."]}}